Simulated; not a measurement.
{"formula": "Ce3NiSi3", "space_group": "Imm2", "property": "relaxed structure and formation energy", "method": {"name": "r²SCAN", "program": "dft", "known_error": "On magnetic metals in our tests, it missed measured formation enthalpies by 0.08 eV per atom and volumes by 2% on average. Its competing phases and elements may have used any of our builds. Put on one zero, their energies agreed within 0.13 meV per atom in nine of ten, but about one magnetic run in fifty ended in another state."}, "notes": ["A learned potential took the relaxation's first steps, and DFT finished it. No distortion of lower symmetry was looked for, except any that an order of spins or orbitals brings, so the crystal may be unstable against one.", "The hull is built from a list of measured and predicted phases of these elements, in the same method. Most of those were relaxed by a learned potential and then loosely by DFT, which in a few left the potential's cell as it was.", "In our tests the cohesive energies of 22 transition metals missed by 0.4 eV per atom on average, and a compound carries its elements' errors in proportion.", "The states at the Fermi level are averaged over about 0.1 eV.", "A label such as Ce1 counts that element's sites, in the structure's order.", "The formation energy is relative to fcc Ce, ferromagnetic fcc Ni and diamond Si.", "r²SCAN leaves the 4f electron of trivalent Ce at the Fermi level, which can make an insulator a metal. A partly filled 4f shell has several states in r²SCAN, and a calculation can end in one that is up to 0.1 eV per atom above the lowest.", "r²SCAN can give a metal moments that are too large, or that the real one lacks, and can choose the wrong order.", "The moment on Ce is the spin alone, without the orbital moment, which opposes the spin and is usually larger."], "caution": "Some of these results are doubtful; see the notes after them.", "values": {"formation_energy_eV_per_atom": -0.747, "energy_above_hull_meV_per_atom": 19, "cohesive_energy_eV_per_atom": 5.12, "band_gap_eV": 0.0, "states_at_fermi_level_per_eV_per_atom": 1.09, "unenhanced_sommerfeld_coefficient_mJ_per_K2_per_mol_of_atoms": 2.57, "density_g_per_cm3": 6.06, "volume_Å3_per_atom": 22.04, "magnetic_order": "ferromagnetic", "kind_of_order_is_decided_in_this_method": false, "net_moment_μB_per_formula_unit": 3.56, "dimensions_of_bonding": 3, "is_polar": true, "nearest_neighbours_Å": {"Ni–Si": 2.25, "Si–Si": 2.46, "Ce–Ni": 2.96, "Ce–Si": 3.06}, "neighbours": {"Ce1": "2 Ni at 2.96 Å, 5 Si (4 at 3.06 and 1 at 3.27 Å) and 6 Ce (4 at 3.78 and 2 at 3.80 Å)", "Ce2": "7 Si (4 at 3.06, 2 at 3.14 and 1 at 3.26 Å) and 8 Ce (4 at 3.78, 2 at 3.94 and 2 at 4.02 Å)", "Ce3": "8 Si (4 at 3.12, 2 at 3.17 and 2 at 3.28 Å), 4 Ni at 3.16 Å and 6 Ce (2 at 3.80, 2 at 3.94 and 2 at 4.02 Å)", "Ni": "3 Si (1 at 2.25 and 2 at 2.33 Å) and 6 Ce (2 at 2.96 and 4 at 3.16 Å)", "Si1": "2 Ni at 2.33 Å (120° apart) and 7 Ce (4 at 3.06, 2 at 3.17 and 1 at 3.26 Å)", "Si2": "2 Si at 2.46 Å (110° apart) and 7 Ce (4 at 3.06, 1 at 3.27 and 2 at 3.28 Å)", "Si3": "1 Ni at 2.25 Å, 2 Si at 2.46 Å and 6 Ce (4 at 3.12 and 2 at 3.14 Å)"}, "lowest_mixture_of_other_formulas": [{"formula": "Ce14Ni6Si11", "space_group": "C2/m", "share_of_atoms": 0.412, "formation_energy_eV_per_atom": -0.723, "structure_is_from": "the Materials Project"}, {"formula": "Ce2NiSi3", "space_group": "P6/mmm", "share_of_atoms": 0.379, "formation_energy_eV_per_atom": -0.844, "structure_is_by_analogy": true}, {"formula": "Ce5Si4", "space_group": "P4_12_12", "share_of_atoms": 0.209, "formation_energy_eV_per_atom": -0.711, "structure_is_from": "the Materials Project"}], "energy_above_that_mixture_meV_per_atom": 19}, "structure": {"cell": {"a": 4.024, "b": 4.261, "c": 17.99}, "sites": [["Ce", "2a", 0, 0, 0], ["Ce", "2a", 0, 0, 0.3674], ["Ce", "2b", 0, 0.5, 0.6792], ["Ni", "2b", 0, 0.5, 0.1141], ["Si", "2a", 0, 0, 0.5489], ["Si", "2a", 0, 0, 0.818], ["Si", "2b", 0, 0.5, 0.2389]], "relaxed_in": "r²SCAN", "before_relaxation": {"source": "a calculated one from the Alexandria database", "space_group": "Imm2", "cell": {"a": 4.017, "b": 4.163, "c": 17.849}, "sites": [["Ce", "2a", 0, 0, 0], ["Ce", "2a", 0, 0, 0.3694], ["Ce", "2b", 0, 0.5, 0.6809], ["Ni", "2b", 0, 0.5, 0.115], ["Si", "2a", 0, 0, 0.5484], ["Si", "2a", 0, 0, 0.821], ["Si", "2b", 0, 0.5, 0.2421]]}}, "notes_on_the_results": {"notes": ["Another state ties with parallel spins, which are shown by convention.", "Learned potentials relaxed some other structures of this formula and put them higher, and DFT didn't calculate them, so one may still be lower. The nearest is in space group C2/m, and is estimated to lie about 35 meV per atom higher.", "The relaxed crystal is itself among the listed phases, one from Alexandria.", "The magnetic order is undecided, since the lowest states are too close to rank with confidence."]}, "run_times": {"relaxation_and_ground_state": ["The learned potential PET-OMat, first guess at the structure, which DFT may not use (7 atoms): 12 s on 4 vCPUs (AMD EPYC).", "r²SCAN single point, 12 runs: from 13 s (7 atoms, 200 k-points, light settings) to 90 s (14 atoms, 96 k-points, spin-polarised, light settings) on 4 vCPUs (Intel Xeon), summing to 9.1 min.", "r²SCAN single point, 22 runs (spin-polarised): from 13 s to 60 s (both of those: 14 atoms, 100 k-points, light settings) on 16 vCPUs, summing to 11 min.", "r²SCAN relaxation, 3 runs (spin-polarised): from 30 s (7 atoms, 320 k-points, 6 steps) to 54 s (7 atoms, 576 k-points, 5 steps) on 16 vCPUs, summing to 2.0 min.", "r²SCAN single point, 6 runs (spin-polarised, light settings): from 4.1 min (7 atoms, 200 k-points) to 46 min (14 atoms, 96 k-points) on 4 vCPUs (Intel Xeon), summing to 1.7 h.", "r²SCAN single point with band energies (7 atoms, 576 k-points, bands at 282 k-points, spin-polarised): 33 s on 16 vCPUs (Intel Xeon).", "Together these used 11 vCPU-hours."]}}